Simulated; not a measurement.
{"formula": "Sr2Ge3O8", "space_group": "C2/m", "property": "point defect", "of": {"defect": "interstitial O"}, "method": {"name": "DD-RSH-CAM supercell at one k-point, with the atoms held where r²SCAN left them after a search in PBEsol, and corrected for its size", "program": "VASP 6.6.1, with our DFT code for the band gap and the permittivities, and pydefect 0.10.1 for the correction"}, "notes": ["Charges from +2 to −2 were calculated, in a supercell of 78 atoms whose images lie 9.9 Å apart. There, at one mean-value k-point, away from Γ, VASP relaxed 16 defect structures with PBEsol, and then, with r²SCAN, the best at each charge that the defect held. A relaxation stops, often at its first step in the second functional, once it is predicted to gain under 4 meV more in the first or 8 meV in the second, and that gain is counted. One that runs out of steps may have up to 50 meV left. The size correction (after Kumagai and Oba) uses a static permittivity of 8.1 to 15.4 by axis.", "Each charge's spin was chosen at a k-point that splits degenerate levels, and in PBEsol unless another came close there, so a higher one may be the true one. Only its likeliest places were calculated, so a lower one may have been missed. Only the nearest neighbours are listed, so longer bonds may be left out.", "The remaining notes are on the crystal's structure and ground state.", "The gap in r²SCAN is typically 20 to 30% too narrow, by our tests."], "caution": "Some of these results are doubtful; see the notes after them.", "structure": {"cell": {"a": 11.768, "b": 5.973, "c": 4.969, "beta": 109.83}, "sites": [["Sr", "4i", 0.2778, 0, 0.8312], ["Ge", "2a", 0, 0, 0], ["Ge", "4h", 0, 0.2639, 0.5], ["O", "4i", 0.0936, 0, 0.3969], ["O", "4i", 0.3983, 0, 0.5256], ["O", "8j", 0.0904, 0.218, 0.8828]], "relaxed_in": "r²SCAN", "starting_structure": "a calculated one from the Alexandria database"}, "values": {"host_band_gap_eV": 6.47, "stable_charges": [2, 1, 0, -2], "transition_levels": [{"charges": "+2/+1", "above_valence_band_eV": 1.95, "below_conduction_band_eV": 4.53}, {"charges": "+1/0", "above_valence_band_eV": 2.49, "below_conduction_band_eV": 3.98}, {"charges": "0/-2", "above_valence_band_eV": 4.34, "below_conduction_band_eV": 2.13}]}, "ground_state": {"method": "r²SCAN", "program": "our DFT code", "energy_above_hull_meV_per_atom": 51, "magnetic_order": "none"}, "notes_on_the_results": {"notes": ["VASP then ran DD-RSH-CAM on five of the defect's structures and on the perfect cell, with the atoms held. Those are the states that were stable in r²SCAN or might become so, and the hybrid hasn't tested any other charge. The valence-band top is the perfect cell's highest level, moved by r²SCAN's step from its k-point to the true top, and the gap of 6.5 eV is DD-RSH-CAM's by our DFT code. DD-RSH-CAM's share of exact exchange falls from 100% at short range to 29% at long range, which is the inverse of the crystal's electronic permittivity, and is half way between at 0.3 Å.", "As the Fermi level rises through the gap, the defect's charge goes from +2 to +1, then 0, then −2. (+2/+1) lies 1.95 eV above the valence-band top and 4.53 eV below the conduction-band bottom. (+1/0) lies 2.49 eV above the valence-band top and 3.98 eV below the conduction-band bottom. (0/−2) lies 4.34 eV above the valence-band top and 2.13 eV below the conduction-band bottom. It takes more than one electron at once (negative U), and there the charge −1 lies 0.50 eV higher.", "Counting from the valence-band top, the study from r²SCAN's energies, in HSE06's gap of 4.7 eV, has (+2/+1) at 0.52 eV; (+1/0) at 1.17 eV; (0/−2) at 3.14 eV. That puts (+2/+1) 4.14 eV, (+1/0) 3.50 eV and (0/−2) 1.52 eV below HSE06's conduction-band bottom.", "At a charge of −2, it has 1 Ge at 1.81 Å and 3 Sr at 2.33 to 2.59 Å, and one O atom has moved 1.0 Å away from it. At a charge of 0, it has 1 O at 1.49 Å. At a charge of +1, with one unpaired electron and 64% of the atoms' spin on one O, it has 1 O at 1.37 Å. At a charge of +2, it has 2 O at 1.49 Å, and one O atom has moved 0.8 Å towards it.", "At a charge of +1, DD-RSH-CAM leaves a force of 3.0 eV/Å, net of any in the perfect cell, on an atom, so that state might gain up to some tenths of an eV by relaxing.", "In the study in r²SCAN, the last hole at a charge of +2 is bound hardly more deeply, if at all, than one that traps itself in the perfect crystal, which gains 0.87 eV with its self-interaction avoided. So it may belong or pass to the host, and that charge may not be stable. In our tests on nine oxides of Zn, Cd or main-group metals, DD-RSH-CAM's gap was always wider than the measured one, by 0.7 eV on average. So this gap may be too wide, and levels may lie nearer one edge or both than is given."], "on_the_method": {"known_error": "This sort of defect wasn't checked systematically, but donors' levels deeper than 0.1 eV were 0.4 eV from measured ones on average, and anion vacancies' 0.2 eV."}}, "run_times": {"this_property": ["Our DFT code, r²SCAN DFPT permittivity and Born charges with their ground state (13 atoms, 60 k-points, further k-points of its own for the field's response): 11 s on 16 vCPUs (AMD EPYC).", "Our DFT code, RPA@r²SCAN dielectric matrix at one q-point with its ground state (13 atoms, 4 k-points, 685 empty bands, 150 eV screening cutoff): 15 s on 16 vCPUs (Intel Xeon).", "Our DFT code, DD-RSH-CAM single point (13 atoms, 32 k-points): 27 s on 16 vCPUs (Intel Xeon).", "Our DFT code, DD-RSH-CAM's screened stand-in single point with band energies (13 atoms, 32 k-points, bands at 2 k-points): 33 s on 16 vCPUs (Intel Xeon).", "Our DFT code, r²SCAN single point (13 atoms, 60 k-points): 10 s on 4 vCPUs (Intel Xeon).", "Our DFT code, HSE06 single point with band energies (13 atoms, 32 k-points, bands at 2 k-points): 39 s on 16 vCPUs (Intel Xeon).", "Our DFT code, r²SCAN single point with band energies (13 atoms, 135 k-points, bands at 4 k-points): 15 s on 4 vCPUs (Intel Xeon).", "Our DFT code, r²SCAN DFPT Γ-point phonons, permittivity and Born charges with their ground state (13 atoms, 60 k-points, further k-points of its own for the field's response): 25 s on 16 vCPUs (AMD EPYC).", "pydefect, finite-size charge corrections, 19 runs: 2 s each on 4 vCPUs (Intel Xeon), summing to 38 s.", "Its runs, timed or not, include those on the perfect crystal, and the semilocal search for the defect's structures."]}}